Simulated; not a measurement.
{"formula": "Bi2GeS4", "space_group": "R-3m", "property": "shifts of the vibrations at Γ with pressure", "method": {"name": "harmonic modes at Γ, from force constants by displacements in r²SCAN+rVV10, in cells with 2% less and more volume, with the shape and atoms relaxed", "program": "The DFT code, with our own scripts for the modes and their slopes", "known_error": "In our tests on 14 insulators without moments, half of 62 measured slopes, all under 10 cm⁻¹ per GPa, were met within 0.4, and nine in ten within 1.1."}, "notes": ["A Grüneisen parameter is −d ln ν/d ln V, and a slope is that times the frequency over the bulk modulus, both at zero pressure and 0 K.", "A line whose frequency is imaginary or zero is given no shift.", "Under 50 cm⁻¹ neither a Grüneisen parameter nor a slope counts as a value, since a small error in the forces can change them much.", "In our tests, two codes' Grüneisen parameters differed by up to 0.15 for lines above 170 cm⁻¹, and mostly by up to 0.4 for those from 90 to 150, and none under 90 was compared. For a line near 90 cm⁻¹ that pressure softens fast, they were −5.9 and −4.4.", "Polar modes are taken at their transverse frequencies.", "A negative frequency is an imaginary one.", "Wavevectors q are in the reciprocal axes of the conventional cell.", "The vibrations are calculated without spin–orbit coupling, which can shift them with such heavy atoms.", "The remaining notes are on the crystal's structure and ground state.", "The ground state's two gaps alone don't show whether spin–orbit coupling has inverted the bands.", "Without spin–orbit coupling, the gap in r²SCAN+rVV10 of a compound of Pb, Bi or Po can be far wider than the real one, as it is in PbTe and Bi₂Te₃.", "With spin–orbit coupling a gap in r²SCAN+rVV10 is usually too narrow, unless the bands are inverted, so it needn't be nearer the real one than the gap without."], "caution": "Some of these results are doubtful; see the notes after them.", "structure": {"cell": {"a": 3.959, "c": 37.547}, "sites": [["Bi", "6c", 0, 0, 0.4238], ["Ge", "3a", 0, 0, 0], ["S", "6c", 0, 0, 0.1294], ["S", "6c", 0, 0, 0.2936]], "relaxed_in": "r²SCAN+rVV10", "starting_structure": "a calculated one, made by putting other elements into a structure from the Materials Project or the Crystallography Open Database and relaxing it with the learned potential PET-OMat"}, "values": {"highest_mode_slope_cm-1_per_GPa": null, "highest_mode_gruneisen_parameter": null, "least_gruneisen_parameter_of_modes_from_50_cm-1": null, "modes": [{"frequency_cm-1": -53, "symmetry": "Eu", "allowed_in": "infrared", "gruneisen_parameter": null, "slope_cm-1_per_GPa": null, "kinetic_energy_and_motion": "Ge 59%, S 41%"}, {"frequency_cm-1": 33, "symmetry": "Eg", "allowed_in": "Raman", "gruneisen_parameter": null, "slope_cm-1_per_GPa": null, "kinetic_energy_and_motion": "Bi 92%"}, {"frequency_cm-1": 62, "symmetry": "A1g", "allowed_in": "Raman", "gruneisen_parameter": null, "slope_cm-1_per_GPa": null, "kinetic_energy_and_motion": "Bi 85%, S 15%"}, {"frequency_cm-1": 76, "symmetry": "Eu", "allowed_in": "infrared", "gruneisen_parameter": null, "slope_cm-1_per_GPa": null, "kinetic_energy_and_motion": "S 43%, Bi 29%, Ge 28%"}, {"frequency_cm-1": 136, "symmetry": "A2u", "allowed_in": "infrared", "gruneisen_parameter": null, "slope_cm-1_per_GPa": null, "kinetic_energy_and_motion": "Ge 62%, S 21%, Bi 18%"}, {"frequency_cm-1": 174, "symmetry": "Eg", "allowed_in": "Raman", "gruneisen_parameter": null, "slope_cm-1_per_GPa": null, "kinetic_energy_and_motion": "S 94%; stretches Bi–S"}, {"frequency_cm-1": 210, "symmetry": "Eu", "allowed_in": "infrared", "gruneisen_parameter": null, "slope_cm-1_per_GPa": null, "kinetic_energy_and_motion": "S 96%; stretches Bi–S"}, {"frequency_cm-1": 213, "symmetry": "A2u", "allowed_in": "infrared", "gruneisen_parameter": null, "slope_cm-1_per_GPa": null, "kinetic_energy_and_motion": "S 72%, Ge 22%; stretches Bi–S"}, {"frequency_cm-1": 222, "symmetry": "Eg", "allowed_in": "Raman", "gruneisen_parameter": null, "slope_cm-1_per_GPa": null, "kinetic_energy_and_motion": "S 98%; stretches Bi–S"}, {"frequency_cm-1": 254, "symmetry": "A1g", "allowed_in": "Raman", "gruneisen_parameter": null, "slope_cm-1_per_GPa": null, "kinetic_energy_and_motion": "S 99%; stretches Bi–S"}, {"frequency_cm-1": 268, "symmetry": "A2u", "allowed_in": "infrared", "gruneisen_parameter": null, "slope_cm-1_per_GPa": null, "kinetic_energy_and_motion": "S 86%"}, {"frequency_cm-1": 278, "symmetry": "A1g", "allowed_in": "Raman", "gruneisen_parameter": null, "slope_cm-1_per_GPa": null, "kinetic_energy_and_motion": "S 85%; stretches Bi–S"}], "bulk_modulus_GPa": 36, "percent_change_of_axes_for_1_percent_of_volume": {"a": 0.17, "c": 0.67}}, "ground_state": {"method": "r²SCAN+rVV10", "program": "dft", "energy_above_hull_meV_per_atom": 68, "magnetic_order": "none"}, "notes_on_the_results": {"notes": ["An imaginary frequency means that in r²SCAN+rVV10 the crystal would distort along that vibration. Moving the atoms along the vibration at 53i cm⁻¹ would lower the space group to Cm or C2, or further, depending on how its components are combined.", "No shift counts as a value, since the structure is unstable as calculated.", "Its harmonic spectrum, by frozen waves, has a mode of 73i cm⁻¹ at q = (1/2, 0, 1/2), so the crystal may distort at 0 K, and all of this is for the undistorted structure.", "The remaining notes are on the crystal's structure and ground state.", "Another structure of this formula, one built by analogy with a form of PbBi₂S₄, in space group Pnma, lies 9 meV per atom below the crystal."]}, "run_times": {"this_property": ["r²SCAN+rVV10 relaxation in a fixed cell, 7 runs (7 atoms, 256 k-points): from 6 s (1 step) to 10 s (5 steps) on 16 vCPUs (AMD EPYC), summing to 54 s.", "r²SCAN+rVV10 finite-difference Γ-point phonons with their ground state, 3 runs (7 atoms, 128 k-points): 20 to 23 s each on 16 vCPUs (AMD EPYC), summing to 63 s.", "Together these used 31 vCPU-minutes."]}}